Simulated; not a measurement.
{"formula": "GeSi", "crystal": "ordered SiGe", "space_group": "F-43m", "property": "how much a point defect lowers the lattice thermal conductivity", "of": {"defect": "Mg between the atoms", "charge": 2, "unpaired_electrons": 0, "masses_amu": {"Mg": 24.3}, "1e20_per_cm3_as_percent_of_the_atoms": 0.21}, "series": ["Defects between the atoms in ordered SiGe, at a charge of +2, as scatterers of heat", "Mg between the atoms in ordered SiGe, at each charge, as a scatterer of heat", "Mg between the atoms in different crystals, at a charge of +2, as a scatterer of heat"], "method": {"programs": "VASP 6.6.1 for the forces, phono3py 4.13 for three-phonon scattering and the Boltzmann equation, FourPhonon 1.3 for four-phonon scattering, and our own scripts for the sum over the three lowest branches, isotope scattering (by Tamura's formula), relaxations, force constants and T-matrix", "steps": ["The defect's spin and starting structure were taken from a separate search of ours in VASP, among several structures.", "It was relaxed in r²SCAN in supercells of 64 and 216 sites, and from r²SCAN's structure in HSE06 and in PBEsol in 64, each at that method's own lattice constants, in a uniform background charge. Since one k-point can distort a defect in the small supercell, r²SCAN relaxed it there with 4 symmetric ones, and the force that one alone then leaves was taken out of the other two methods' relaxations. Its distances and stretching constants are given for the large supercell in r²SCAN, and for the small one in the other two.", "In each of those, force constants were calculated for the guest and its first neighbours, and for any far-moved or spin-bearing atoms and their neighbours, by moves of ±0.02 Å, with symmetry used for equivalent atoms. HSE06 and PBEsol take the change from the small supercell to the large one from r²SCAN. Further out, to about 11 Å, the change in the force constants comes from the defect's strain and the pure crystal's third-order constants.", "Each phonon's rate of scattering is the T-matrix's, which holds to all orders for one defect in an endless crystal (after Mingo and others, 2010). It's averaged over the defect's orientations, multiplied by the concentration, and added to the phonon's other rates. A rate that is given for a frequency is a weighted mean over the phonons within about 12% of it, each scaled to it as the fourth power (or within about 20% and as the square, for the pure crystal's). So near a sharp resonance it can be far from the rate at that very frequency. Mass and bonds interfere, so their separate parts don't add up to the whole. A resonance here is a frequency at which one scattering channel's phase shift rises through an odd multiple of π/2, where that channel scatters as strongly as it can. It may be sharp or very broad, and is counted only if the shift goes on by at least 0.1π before it falls back. The shifts are found with the crystal's spectrum smoothed over about 0.2% of its highest frequency, so a resonance that needs a sharper feature of that spectrum, such as a flat band's edge, isn't counted. In 200 tests on coarser grids of frequencies and wavevectors, 96% gave the same result within 3%. In the others the lowest resonance moved by up to 60%, or was found on only one grid.", "The pure crystal was relaxed in each method, at 0 K and with no thermal expansion. HSE06's was relaxed in r²SCAN with the hybrid's change in the forces and stress added, as found in a supercell of 64 atoms.", "Its harmonic force constants come from moving each atom by ±0.02 Å, in r²SCAN in a supercell of 216 atoms. HSE06's and PBEsol's are those, plus the method's own difference from r²SCAN in 64 atoms. Each supercell has one k-point, away from Γ, and a cutoff of 420 eV. The host's Ge has its d shell in the PAW core. The dipoles' long-range part has VASP's Born charges in PBEsol, and the electronic permittivity in r²SCAN from our DFT code.", "Its third- and fourth-order constants were fitted to the forces in small, randomly shaken supercells, in r²SCAN and in PBEsol. HSE06 has no fit of its own. It takes r²SCAN's, with the third order multiplied by 1.01, the ratio of the two methods' cubic forces in one shaken supercell.", "The conductivity is the lattice's alone, with three-phonon, four-phonon and natural isotope scattering, and is a mean over directions unless one is named. Relaxation times were summed over a mesh of 29,791 wavevectors, except in the three lowest branches, which our own script summed over 6,000 distinct ones that crowd towards Γ. There the three- and four-phonon rates are interpolated, with the three-phonon ones near Γ calculated on meshes two and four times as fine. For longer waves than were calculated, both are taken to fall as the square of the frequency. What the full solution of the Boltzmann equation adds to the relaxation times' result was taken from a mesh of 9,261 wavevectors, and the tunnelling between branches was added."], "known_error": "This method missed our pass mark against measurements at 300 K. For 11 impurities that give few free carriers, r²SCAN's added thermal resistivity is typically off by a factor of 1.6, either way, where the mark was 1.5. The worst three are off by 2.5 to 3, and the conductivity itself typically by 22%. Of 21 pairs of their samples that differ clearly, 15 are in the right order. A twelfth impurity gave no result. No interstitial is in that check. It's much worse for dopants that give free carriers. For five in Si, 3C-SiC and GaN, the measured added resistivity is typically four times r²SCAN's, and can be far more, probably because the carriers' own scattering is left out. So these values aren't those of a crystal with that many free carriers. The change in the force constants is cut off beyond the nearest atoms, in every method alike. Against r²SCAN's own forces for a frozen sound wave, on ten dopants, that put the bonds' part of the scattering off by about 10% in the middle of the acoustic band, and by a typical factor of 1.5 (2.7 at worst) at the lowest frequencies tested, either way. Against published calculations of 12 defects, r²SCAN's added resistivity is within 40% for nine. For three shallow dopants it's about two to four times smaller than theirs, which we haven't explained."}, "results": {"r²SCAN": {"mean_conductivity_at_300_K_without_free_carriers_W_per_m_K": {"pure": 128, "1e17 per cm³": 128, "1e18 per cm³": 127, "1e19 per cm³": 120, "1e20 per cm³": 86.4, "1e21 per cm³": 40.6}, "defects_per_cm3_that_lower_it_by": {"a tenth": 1.7e+19, "half": 2.8e+20}, "with_1e20_defects_per_cm3": {"fall_at_300_K_percent": 32, "added_thermal_resistivity_at_300_K_m_K_per_kW": 3.8, "conductivity_at_300_K_with_part_of_the_scattering_W_per_m_K": {"the change of the bonds alone, as if the guest had no mass": 93.3}, "other_conductivities_W_per_m_K": {"at 200 K": {"pure": 194, "with_defects": 127}, "at 400 K": {"pure": 95.0, "with_defects": 67.0}, "at 600 K": {"pure": 61.1, "with_defects": 46.7}, "with boundaries that limit free paths to 20 nm, at 300 K": {"pure": 10.5, "with_defects": 8.41}, "with boundaries that limit free paths to 100 nm, at 300 K": {"pure": 29.5, "with_defects": 19.7}, "with boundaries that limit free paths to 1000 nm, at 300 K": {"pure": 73.1, "with_defects": 45.3}}, "below_which_half_of_the_heat_is_carried_by_relaxation_times_at_300_K": {"frequency_THz": {"pure": 2.1}, "free_path_nm": {"pure": 780}}, "mean_scattering_rates_of_phonons_at_300_K_per_ns": {"0.5 THz": {"by_the_defects": 0.0026, "by_their_bonds_alone": 0.0015, "in_the_pure_crystal": 0.74}, "1 THz": {"by_the_defects": 0.052, "by_their_bonds_alone": 0.029, "in_the_pure_crystal": 1.9}, "1.5 THz": {"by_the_defects": 0.36, "by_their_bonds_alone": 0.19, "in_the_pure_crystal": 2.6}, "2 THz": {"by_the_defects": 1.8, "by_their_bonds_alone": 0.99, "in_the_pure_crystal": 4.0}, "3 THz": {"by_the_defects": 27, "by_their_bonds_alone": 25, "in_the_pure_crystal": 22}, "4 THz": {"by_the_defects": 54, "by_their_bonds_alone": 54, "in_the_pure_crystal": 33}}}, "lowest_resonance": "none up to 4.8 THz, below which over 90% of the pure crystal's heat is carried", "the_guest's_neighbours": [{"to": "4 Si", "distance_Å": 2.55, "stretching_constant_eV_per_Å2": 4.6}, {"to": "6 Ge", "distance_Å": 2.84, "stretching_constant_eV_per_Å2": 1.8}], "principal_stiffnesses_against_moving_that_atom_alone_eV_per_Å2": {"Mg": [7.4, 7.4, 7.4]}}, "HSE06": {"mean_conductivity_at_300_K_without_free_carriers_W_per_m_K": {"pure": 133, "1e17 per cm³": 133, "1e18 per cm³": 132, "1e19 per cm³": 125, "1e20 per cm³": 89.6, "1e21 per cm³": 43.1}, "defects_per_cm3_that_lower_it_by": {"a tenth": 1.7e+19, "half": 2.8e+20}, "with_1e20_defects_per_cm3": {"fall_at_300_K_percent": 33, "added_thermal_resistivity_at_300_K_m_K_per_kW": 3.7, "conductivity_at_300_K_with_part_of_the_scattering_W_per_m_K": {"the change of the bonds alone, as if the guest had no mass": 96.5}, "other_conductivities_W_per_m_K": {"at 200 K": {"pure": 203, "with_defects": 133}, "at 400 K": {"pure": 99.5, "with_defects": 69.5}, "at 600 K": {"pure": 64.4, "with_defects": 48.6}, "with boundaries that limit free paths to 20 nm, at 300 K": {"pure": 10.7, "with_defects": 8.54}, "with boundaries that limit free paths to 100 nm, at 300 K": {"pure": 30.5, "with_defects": 20.0}, "with boundaries that limit free paths to 1000 nm, at 300 K": {"pure": 75.5, "with_defects": 46.0}}, "below_which_half_of_the_heat_is_carried_by_relaxation_times_at_300_K": {"frequency_THz": {"pure": 2.2}, "free_path_nm": {"pure": 810}}, "mean_scattering_rates_of_phonons_at_300_K_per_ns": {"0.5 THz": {"by_the_defects": 0.0025, "by_their_bonds_alone": 0.0013, "in_the_pure_crystal": 0.68}, "1 THz": {"by_the_defects": 0.049, "by_their_bonds_alone": 0.026, "in_the_pure_crystal": 1.9}, "1.5 THz": {"by_the_defects": 0.34, "by_their_bonds_alone": 0.18, "in_the_pure_crystal": 2.6}, "2 THz": {"by_the_defects": 1.7, "by_their_bonds_alone": 0.95, "in_the_pure_crystal": 3.8}, "3 THz": {"by_the_defects": 28, "by_their_bonds_alone": 25, "in_the_pure_crystal": 22}, "4 THz": {"by_the_defects": 56, "by_their_bonds_alone": 57, "in_the_pure_crystal": 30}}}, "lowest_resonance": {"frequency_THz": 4.8}, "the_guest's_neighbours": [{"to": "4 Si", "distance_Å": 2.54, "stretching_constant_eV_per_Å2": 4.6}, {"to": "6 Ge", "distance_Å": 2.83, "stretching_constant_eV_per_Å2": 1.9}], "principal_stiffnesses_against_moving_that_atom_alone_eV_per_Å2": {"Mg": [7.4, 7.4, 7.4]}}, "PBEsol": {"mean_conductivity_at_300_K_without_free_carriers_W_per_m_K": {"pure": 107, "1e17 per cm³": 107, "1e18 per cm³": 107, "1e19 per cm³": 101, "1e20 per cm³": 73.5, "1e21 per cm³": 36.0}, "defects_per_cm3_that_lower_it_by": {"a tenth": 1.8e+19, "half": 3.1e+20}, "with_1e20_defects_per_cm3": {"fall_at_300_K_percent": 31, "added_thermal_resistivity_at_300_K_m_K_per_kW": 4.3, "conductivity_at_300_K_with_part_of_the_scattering_W_per_m_K": {"the change of the bonds alone, as if the guest had no mass": 79.1}, "other_conductivities_W_per_m_K": {"at 200 K": {"pure": 168, "with_defects": 110}, "at 400 K": {"pure": 77.5, "with_defects": 56.0}, "at 600 K": {"pure": 48.1, "with_defects": 37.9}, "with boundaries that limit free paths to 20 nm, at 300 K": {"pure": 9.7, "with_defects": 7.62}, "with boundaries that limit free paths to 100 nm, at 300 K": {"pure": 26.1, "with_defects": 17.1}, "with boundaries that limit free paths to 1000 nm, at 300 K": {"pure": 61.0, "with_defects": 37.9}}, "below_which_half_of_the_heat_is_carried_by_relaxation_times_at_300_K": {"frequency_THz": {"pure": 1.9}, "free_path_nm": {"pure": 840}}, "mean_scattering_rates_of_phonons_at_300_K_per_ns": {"0.5 THz": {"by_the_defects": 0.0036, "by_their_bonds_alone": 0.0021, "in_the_pure_crystal": 0.9}, "1 THz": {"by_the_defects": 0.074, "by_their_bonds_alone": 0.042, "in_the_pure_crystal": 2.1}, "1.5 THz": {"by_the_defects": 0.56, "by_their_bonds_alone": 0.32, "in_the_pure_crystal": 2.7}, "2 THz": {"by_the_defects": 4.1, "by_their_bonds_alone": 2.8, "in_the_pure_crystal": 7.5}, "3 THz": {"by_the_defects": 51, "by_their_bonds_alone": 50, "in_the_pure_crystal": 34}, "4 THz": {"by_the_defects": 70, "by_their_bonds_alone": 70, "in_the_pure_crystal": 35}}}, "lowest_resonance": {"frequency_THz": 4.4}, "the_guest's_neighbours": [{"to": "4 Si", "distance_Å": 2.55, "stretching_constant_eV_per_Å2": 4.4}, {"to": "6 Ge", "distance_Å": 2.83, "stretching_constant_eV_per_Å2": 1.8}], "principal_stiffnesses_against_moving_that_atom_alone_eV_per_Å2": {"Mg": [7.1, 7.1, 7.1]}}}, "agreement": "At 300 K, 1e20 of these defects per cm³ lower the mean conductivity by 32% in r²SCAN, 33% in HSE06 and 31% in PBEsol. So the methods agree closely on the added resistivity, whose largest value is 1.17 times the smallest. The lowest resonance is at 4.8 THz in HSE06 and 4.4 THz in PBEsol, but r²SCAN has none in the range that was searched.", "structure": {"host": {"cell_in_Å": {"r²SCAN": {"a": 5.553}, "HSE06": {"a": 5.546}, "PBEsol": {"a": 5.56}}, "sites_in_r²SCAN": [["Ge", "4a", 0.0, 0.0, 0.0], ["Si", "4c", 0.25, 0.25, 0.25]], "starting_structure": "a calculated one from the Materials Project"}, "the_guest's_place_in_r²SCAN_as_fractions_of_the_cell": [0.0, 0.0, 0.5], "nearby_atoms_in_r²SCAN_in_Å_from_the_guest_with_x_along_a_and_y_in_the_plane_of_a_and_b": [["Mg", 0.0, 0.0, 0.0], ["Si", -1.47, 1.47, 1.47], ["Si", 1.47, -1.47, 1.47], ["Si", -1.47, -1.47, -1.47], ["Si", 1.47, 1.47, -1.47], ["Ge", 0.0, 0.0, 2.84], ["Ge", -2.84, 0.0, 0.0], ["Ge", 0.0, 2.84, 0.0], ["Ge", 0.0, -2.84, 0.0], ["Ge", 2.84, 0.0, 0.0], ["Ge", 0.0, 0.0, -2.84]]}, "notes": {"on all the methods": ["These values are for this defect alone, spread at random, with no clusters or precipitates. The higher concentrations may be far more than the crystal can dissolve.", "A charged defect comes with free carriers or with other defects that balance its charge, and their own scattering is left out, as is any heat that carriers conduct. For a shallow dopant, the free carriers can scatter more than the dopant does.", "Spin–orbit coupling is left out.", "In r²SCAN, the added resistivity at 1e20 per cm³ changes by 0.91% without the finest mesh of wavevectors, by relaxation times.", "The real material's atoms are disordered, which scatters phonons strongly. This ordered model conducts much better, so a defect lowers its conductivity by a larger share.", "The pure crystal's own force constants and scattering rates were calculated once beforehand, in 105 core-hours, which the runs below leave out.", "VASP prints its BRMIX warning once in a charged cell's first, rough run, since that starts from neutral atoms' density. That one is harmless."]}, "run_times": ["r²SCAN relaxation in VASP, 2 runs (65 to 217 atoms): 370 to 820 s each on 32 vCPUs (AMD EPYC, Intel Xeon).", "r²SCAN relaxation in VASP (65 atoms): 62 s on 16 vCPUs (AMD EPYC).", "r²SCAN force constants in VASP (65 atoms): 571 s on 16 vCPUs (AMD EPYC).", "the change in the force constants, and the supercell's stability, 4 runs: 1 to 2 s each on 4 vCPUs (AMD EPYC, Intel Xeon).", "r²SCAN force constants in VASP, 3 runs (217 atoms): 1,081 to 1,528 s each on 32 vCPUs (AMD EPYC).", "the T-matrix, and the Boltzmann equation in phono3py, 3 runs: 313 to 465 s each on 16 vCPUs (AMD EPYC, Intel Xeon).", "the scattering's phase shifts, for any resonances, 3 runs: 89 to 96 s each on 16 vCPUs (AMD EPYC, Intel Xeon).", "HSE06 relaxation in VASP (65 atoms): 327 s on 16 vCPUs (AMD EPYC).", "HSE06 force constants in VASP (65 atoms): 1,283 s on 16 vCPUs (AMD EPYC).", "PBEsol relaxation in VASP (65 atoms): 40 s on 16 vCPUs (AMD EPYC).", "PBEsol force constants in VASP (65 atoms): 197 s on 16 vCPUs (AMD EPYC)."]}